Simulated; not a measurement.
{"film": "amorphous In–Ga–Zn oxide (In:Ga:Zn = 2:3:1)", "defect": "two H in an oxygen vacancy", "method": "Plane-wave PAW DFT in VASP 6.6.1, with the potentials In_d, Ga_d_GW, Zn, O and H, at 450 eV, in a periodic amorphous cell of about 72 metal atoms, made self-consistent at the one k-point (¼, ¼, ¼). Each run begins with a rough one in PBEsol, which in a charged cell gives a BRMIX warning, as it starts from neutral atoms. Every run is a single point at a structure that r²SCAN relaxed in our DFT code, in a cell that a learned potential had quenched. A defect's structure is a minimum from a search about one site. It needn't be the lowest there, nor its charge the stable one. The cell has one defect for about 100 O, and a uniform background cancels any charge. Its O are matched to the perfect film's by the least movement, which also names any vacant site, and a distance from the defect is from the nearest of that site and its H. r²SCAN and LAK are meta-GGAs, and HSE06 is a screened hybrid. A shift is a core electron's binding energy, as XPS sees it, less its element's mean in the perfect cell. An initial-state shift has no hole, and is that of the depth of r²SCAN's 1s level, for the metals too. A shift with the hole comes from the cost in total energy of taking an electron from one atom's O 1s, In 3d, Ga 2p or Zn 2p shell and out of the cell, while the valence electrons relax, without spin, and the atoms and the other core electrons are held. That cost less the 1s level's depth is set against its mean over eight O, or two atoms of that metal, drawn at random from the perfect cell, and the difference is added to the initial-state shift. A defect's cell is aligned with the perfect one on the levels of the half of the atoms that lie furthest from the defect. The atoms described are any hydroxyl's O, the nearest metal to any H on metal and, where electrons are trapped, the nearby metal or pair of metals whose spheres gain most s electrons in r²SCAN. Beside an H, those must also match the metals that hold the electrons in our DFT code. If that leaves no O or no metal, the most changed one is added, which is that within 4 Å whose 1s level the defect moves most, up or down. In, Ga and Zn count as bonded to O within 2.65, 2.35 and 2.5 Å, and to H within 2.45, 2.2 and 2.25, and H to O within 1.3.", "film's_making": "The film is modelled by 8 cubic, periodic and stoichiometric cells of 174 atoms, with no surface and no hydrogen of their own. A learned potential cooled each from a melt, at 10 K/ps from 1,900 to 700 K, at no pressure. r²SCAN relaxed the cells to zero pressure, though a cube keeps a shear stress of about 1 GPa, and aged them: it put a vacancy (neutral, and +2) or a proton at each O, or a hydride beside each metal atom, relaxed, undid that and relaxed again, and kept any form that was over 0.04 eV lower with no O–O or metal–metal bond. A wider search can still find lower ones. A sputtered or ALD film isn't made so, and its structure may differ.", "known_errors": "An initial-state shift can have the wrong sign beside a defect: in our first 450 or so defects, r²SCAN's hole added 0.4 to 1.0 eV at a hydroxyl, and took 0.3 to 1.0 eV from a metal with trapped electrons, 0.2 ± 0.1 from a hydride's metal and 0.1 ± 0.2 from an O beside a vacancy. Beside a charged defect that was alone, with no free carriers, the shifts would be roughly 0.2 eV higher for each positive charge and lower for each negative one, which can be 100% of them, and that isn't added. The few drawn atoms leave the zero of the shifts with a hole unsure by about 0.04 eV, or 8% of a shift of 0.5 eV. In five defects' cells, a cutoff of 600 eV or four k-points moved r²SCAN's shifts by at most 0.01 eV, or 2% of their mean size. Between gases, such shifts were within about 5% of those of PySCF with all electrons, though each metal had only two or three gases. No larger cell was tried, and no second code has repeated a film.", "lab_check": "Against hydroxyls' measured O 1s shifts in eight crystalline hydroxides and oxyhydroxides, r²SCAN's were 14% (0.16 eV) off on average, mostly too small, which passes our bar of 25%. LAK's and HSE06's were 12% off. In amorphous InGaZnO₄, ZnGa₂O₄ and ZnAl₂O₄, seven separations of O 1s from a metal's line, less the same in that metal's own oxide, were 92% (0.23 eV) off in r²SCAN, which misses that bar, though the sources themselves scatter by 0.1 to 0.3 eV. The shifts of metal–metal bonds in GaSe and InSe had the right sign and were 33% too small, but are too few for a test. No shift at a vacancy or a hydride was checked.", "series": "XPS shifts: pairs of H in oxygen vacancies in amorphous In–Ga–Zn oxide (In:Ga:Zn = 2:3:1)", "cell": {"name": "cell 5, site 104", "atoms_with_no_defect": "In24 Ga36 Zn12 O102", "side_Å": 12.95, "film's_density_g/cm³": 5.81}, "charge": "+2", "hydrogen_is": "one H on metal and a hydroxyl", "metals_about_the_vacant_site_in_the_perfect_film": "InGa2", "atoms_within_4_Å_of_the_defect_or_described_below,_by_their_numbers_in_this_cell,_xyz_in_Å": "the vacant site: -0.23 -0.21 0.27; H 173: 0.00 0.00 0.00; H 174: -0.51 -1.22 -2.31; O 119: -0.66 -2.17 -2.16; Ga 48: 1.63 0.11 -0.15; In 6: -1.81 0.94 -0.54; O 87: -0.87 1.19 -2.71; Ga 45: -1.16 -2.53 0.07; O 146: -2.44 -1.16 -0.47; Zn 67: -0.67 -2.94 -4.25; Zn 64: -0.18 0.38 -4.53; In 1: 1.51 -3.09 -1.77; O 131: 2.40 0.25 1.50; O 96: 2.08 1.73 -0.88; In 18: -3.09 -2.42 -2.27; O 163: -1.00 -1.31 -5.14; O 118: -1.66 -2.14 1.85; O 111: 1.60 -0.05 -3.90; O 140: -0.73 2.80 -0.36; O 108: 2.44 -1.25 -1.06; O 172: 0.58 -3.05 0.14; O 105: -2.79 0.93 1.56; O 125: 1.30 -3.19 -3.87; In 5: -1.19 1.06 2.95; O 169: 0.05 -0.48 3.57; O 75: -3.56 -1.23 -3.84; In 7: 0.63 2.62 -2.11; Ga 32: 1.77 -0.19 3.14; O 109: -2.27 -3.88 -0.67; O 97: -2.25 -4.11 -3.53; In 12: -3.55 -1.32 1.47; O 137: 0.14 2.57 2.76; Zn 65: 0.20 3.61 1.15; Ga 34: -2.62 1.87 -3.43; Ga 40: -2.83 -0.66 -5.41; In 3: 2.47 -1.72 -4.84", "about_this_form": ["The perfect film here is a lower form of the cell, to which the search for this defect led, though the drawn atoms are the first form's."], "atoms": [{"line": "O 1s of atom 119", "is": "a hydroxyl's O", "neighbours_(and_how_many_O_each_metal_has)": "Zn at 2.23 Å (5 O), Ga at 2.32 Å (5 O), In at 2.39 Å (6 O), In at 2.45 Å (6 O); H at 0.971 Å", "from_the_defect_Å": 0.97, "in_the_perfect_film": "Ga at 2.00 Å (6 O), Zn at 2.09 Å (5 O), In at 2.23 Å (6 O), In at 2.32 Å (6 O)", "moved_from_there_Å": 0.22, "initial-state_shift_in_r²SCAN_eV": 0.85, "of_which_the_change_from_the_perfect_film_eV": 1.6, "shift_with_the_hole_eV": {"r²SCAN": 1.33, "LAK": 1.48, "HSE06": 1.34}}, {"line": "Ga 2p of atom 48", "is": "the nearest metal to an H on metal", "neighbours": "O at 1.82, 1.83 and 1.83 Å; H at 1.64 Å; nearest metal Ga at 3.14 Å", "from_the_defect_Å": 1.64, "in_the_perfect_film": "O at 1.84, 1.84, 1.85 and 1.85 Å; nearest metal Ga at 3.17 Å", "moved_from_there_Å": 0.1, "initial-state_shift_in_r²SCAN_eV": 0.2, "of_which_the_change_from_the_perfect_film_eV": 0.51, "shift_with_the_hole_eV": {"r²SCAN": 0.05, "LAK": 0.01, "HSE06": 0.05}}], "other_atoms_within_4_Å": {"columns": "the atom (and its neighbours), its distance from the defect in Å, its initial-state shift in r²SCAN, and the change in that from the perfect film, in eV", "rows": ["In 6 (5 O and 1 H, was 6 O) 2.11 0.84 0.66", "O 87 (In2GaZn) 2.47 0.19 0.18", "Ga 45 (5 O, was 6 O) 2.51 0.50 0.63", "O 146 (In3Ga) 2.51 0.70 0.65", "Zn 67 (5 O) 2.60 -0.12 0.10", "Zn 64 (5 O) 2.76 -0.50 0.11", "In 1 (6 O) 2.80 0.34 0.44", "O 131 (Ga2Zn) 2.84 0.18 0.15", "O 96 (InGaZn) 2.84 -0.04 0.11", "In 18 (6 O) 2.85 0.76 0.52", "O 163 (InGaZn2) 2.87 -0.34 0.00", "O 118 (InGa2) 2.88 0.43 0.33", "O 111 (InGaZn) 2.88 -0.33 0.11", "O 140 (In3Zn) 2.91 0.41 0.30", "O 108 (InGa2) 2.94 0.13 0.24", "O 172 (In2Ga) 2.95 0.22 0.64", "O 105 (In3Ga) 3.08 1.14 0.42", "O 125 (In3Zn) 3.09 0.23 0.13", "In 5 (4 O) 3.12 0.38 0.16", "O 169 (In2Ga) 3.32 0.16 0.15", "O 75 (InGaZn) 3.41 -0.34 0.07", "In 7 (5 O) 3.42 0.38 0.20", "Ga 32 (4 O) 3.50 -0.08 0.02", "O 109 (In2GaZn) 3.59 0.76 0.91", "O 97 (In2GaZn) 3.59 0.43 0.23", "In 12 (6 O) 3.70 0.43 0.34", "O 137 (InGaZn) 3.75 -0.09 0.15", "Zn 65 (4 O) 3.79 -0.10 0.07", "Ga 34 (5 O) 3.91 -0.26 0.02", "Ga 40 (5 O) 3.91 -0.09 -0.02", "In 3 (5 O) 3.94 -0.24 0.04"]}, "initial-state_shifts_in_r²SCAN_of_the_cell's_100_O_other_than_a_hydroxyl's": {"mean_change_from_the_perfect_film_of_the_17_within_4_Å_eV": 0.28, "greatest_eV": {"here": 1.14, "at_the_same_sites_in_the_perfect_film": 0.72}, "number_over_+0.8_eV": {"here": 1, "at_the_same_sites_in_the_perfect_film": 0}}, "rough_addition_to_the_shifts_beside_the_defect_if_it_were_alone,_with_no_background_or_free_carriers,_as_a_point_charge_in_the_film's_calculated_static_permittivity_eV": 0.41, "mean_seconds_for_one_hole_on_16_vCPUs,_with_the_last_two_starting_from_r²SCAN's_orbitals": {"the start in PBEsol": 296, "r²SCAN": 566, "LAK": 797, "HSE06": 3256}, "run_times": ["r²SCAN ground state, with core levels and field gradients, in VASP, 2 runs (174 to 175 atoms): 513 to 680 s each on 16 vCPUs (AMD EPYC, Intel Xeon).", "single points with a core hole in r²SCAN, then LAK, then HSE06, in VASP, 2 runs (175 atoms): 4,041 to 5,791 s each on 16 vCPUs (AMD EPYC, Intel Xeon).", "LAK ground state, with core levels and field gradients, in VASP (175 atoms): 775 s on 16 vCPUs (Intel Xeon).", "HSE06 ground state, with core levels and field gradients, in VASP (175 atoms): 4,164 s on 16 vCPUs (Intel Xeon)."]}